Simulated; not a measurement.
{"formula": "LiAgGa2Se4", "space_group": "I-4", "property": "effective masses", "method": {"name": "r²SCAN without spin–orbit coupling or phonons, as the bare bands' conductivity masses, averaged over each edge's carriers at 300 K", "program": "The DFT code and BoltzTraP2 26.3.1", "known_error": "In our tests against HSE06 with spin–orbit coupling, r²SCAN's mean masses were 8% off for the electrons of 12 semiconductors and 13% off for the holes of nine, which were mostly too light."}, "notes": ["A carrier's mass is the harmonic mean over directions.", "The distance to the next band is the least at one k-point, among the states within 0.1 eV of the edge.", "The remaining notes are on the crystal's structure and ground state.", "r²SCAN puts Cu's and Ag's filled d levels too high, so such a compound's gap is typically 0.6 to 1.1 eV too narrow, and can close."], "structure": {"cell": {"a": 5.95, "c": 10.901}, "sites": [["Li", "2a", 0, 0, 0], ["Ag", "2c", 0, 0.5, 0.25], ["Ga", "2b", 0, 0, 0.5], ["Ga", "2d", 0, 0.5, 0.75], ["Se", "8g", 0.2237, 0.2567, 0.6212]], "relaxed_in": "r²SCAN", "starting_structure": "a calculated one, made by putting other elements into a structure from the Materials Project or the Crystallography Open Database and relaxing it with the learned potential PET-OMat"}, "values": {"electron_mass_mₑ": 0.19, "electron_masses_by_direction_mₑ": {"in the ab plane": 0.19, "along c": 0.2}, "electron_density_of_states_mass_mₑ": 0.18, "effective_density_of_conduction_states_at_300_K_per_cm3": 2e+18, "conduction_bottom_at": "Γ", "distance_to_the_next_conduction_band_eV": 1.34, "hole_mass_mₑ": 1.1, "hole_masses_by_direction_mₑ": {"in the ab plane": 1.1, "along c": 1.0}, "hole_density_of_states_mass_mₑ": 1.4, "effective_density_of_valence_states_at_300_K_per_cm3": 4.1e+19, "valence_top_at": "Γ", "distance_to_the_next_valence_band_eV": 0.06}, "ground_state": {"method": "r²SCAN", "program": "dft", "energy_above_hull_meV_per_atom": 0, "magnetic_order": "none"}, "run_times": {"this_property": ["r²SCAN single point with band energies (8 atoms, 4×4×4 k-mesh, bands at 39 k-points): 11 s on 4 vCPUs (Intel Xeon).", "r²SCAN single point with band energies, 5 runs (8 atoms, 4×4×4 k-mesh): from 10 s (bands at 259 k-points) to 49 s (bands at 320 k-points) on 16 vCPUs (Intel Xeon), summing to 2.0 min.", "BoltzTraP2, band interpolation and Boltzmann transport (8 atoms, 4 bands, 744 irreducible k-points): 22 s on 4 vCPUs (AMD EPYC).", "Together these used 34 vCPU-minutes."]}}